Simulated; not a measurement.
{"material": "amorphous Al₀.₈Pr₀.₂O₁.₅ on Si", "family": "amorphous insulators on silicon, germanium and other cubic channels", "design": {"channel": "Si", "host": "Al", "guest": "Pr", "share": 0.2, "nitrogen": 0}, "what": "one periodic stack of amorphous Al₀.₈Pr₀.₂O₁.₅ and Si(001), with two interfaces", "formula": "Al40Pr10O91Si88", "method": "A stack is periodic, with two abrupt interfaces on Si(001), and has no native oxide, interlayer, hydrogen or fixed charge. The insulator has just enough extra anions to take the electrons of the faces' cut bonds. The insulator was melted and quenched between the faces by the learned potential PET-MAD, with every mass set to 25 u, under restraints that keep the channel whole, its back bonds free of anions, the anions apart and the film unpolarised. Then r²SCAN relaxed it for up to about eight steps at one k-point, with the channel's inner planes held, and lined up the two sides by the potentials at their atoms. The insulator's edges are medians over 6 cells of the glass alone, which PET-MAD quenched and r²SCAN relaxed. They are from PBE0 with 1/ε∞ of exact exchange, in one snapshot of PET-MAD's zero-point and 300 K vibrations. The channel's edges are HSE06's at r²SCAN's lattice, with the valence edge raised as spin–orbit coupling raises r²SCAN's. The code is our DFT code, but for the channel's lattice and spin–orbit shift and the glass's ε∞, which are VASP's.", "check_against_measurements": {"summary": "This method failed its check, against internal photoemission from one group on 12 channels and photoemission from seven groups on silicon. Between channels, a change in the insulator's conduction edge over the channel's valence edge was 0.68 eV off (root mean square), where 0.5 was allowed and predicting no change gives 0.70. A change of insulator was 0.69 eV off for electrons, against 0.64, and 0.87 for holes, against 0.92. Without silica, both were about twice as far off as predicting no change. Against internal photoemission, the conduction edges of insulators other than silica lay 0.5 eV too low on silicon, on average, and 0.5 eV too high on germanium. Barriers for holes were 0.7 eV too high on average, and Al₂O₃'s and HfO₂'s on silicon 0.9 to 2.3 eV too high. Nine of the alloy channels weren't compared, SiGe among them. The channel's gap, which the barrier for electrons subtracts, is unchecked, as are the density, the permittivity and the bonds.", "properties": {}}, "known_limit": "Where our DFT code holds a lanthanide's 4f shell in the core, it uses pslibrary's PAW files with an added f projector. That projector was set by agreement with VASP, so a repeat in VASP isn't wholly independent.", "caveats": ["The potential feels no long-range field, and it sets where the ions near the interface end up, and so the interface's dipole. Melting eight pairs again in r²SCAN moved their mean barriers by up to 0.7 eV, and the standard errors leave that out.", "A stack has a gap if r²SCAN gives it over 0.3 eV at its one k-point. The others are averaged in, and the mean is unsound if they are the majority.", "The learned potential treated Pr as La. DFT has Pr with its 4f shell in the core, so the edges leave out any 4f levels.", "By our own rule, a cell is partly crystallised if its cations' strongest Bragg peak is over half a perfect crystal's. Glassy ones have 0.15 to 0.4 of it, and some lie between.", "The hybrid's gaps of these glasses can miss those of real films by about 2 eV either way. Silica's is 9.9 eV against a measured 8.9 (Afanas'ev and Stesmans, 2000)."], "why_null": "On silicon, melts by this potential put the conduction edges of Al₂O₃, AlN and ZrO₂ 0.9 to 1.7 eV below those from internal photoemission, so such melts' barriers are left null where the cations are mostly Al or mostly Zr.", "against_photoemission": "This very pair wasn't compared. In the check's Al₂O₃ on Si, the insulator's conduction edge over the channel's valence edge is 1.37 eV below the median of 4 series of measurements (whose values span 0.6 eV), and the barrier for holes is 1.87 eV above the median of 6 series of measurements (whose values span 1.0 eV). This design may miss by another amount.", "this_stack": {"electron_barrier_ev": null, "hole_barrier_ev": null, "r2scan_gap_at_one_k_point_ev": 1.178}, "mean_of_all_stacks": {"electron_barrier_ev": null, "hole_barrier_ev": null, "percent_with_a_gap": 100.0}, "partly_crystallised": false, "strongest_bragg_peak_of_the_cations": 0.167, "mean_atom_of_the_channel_faces": {"bonds_to_insulator_anions": 2.0, "bonds_to_insulator_cations": 0.0, "bonds_along_the_face": 0.0, "share_with_under_four_bonds": 0.0}, "largest_force_left_ev_angstrom": 0.049, "quench_ps": 13.8, "structure_from_learned_potential": {"lattice_angstrom": [[10.88, 0.0, 0.0], [0.0, 10.88, 0.0], [0.0, 0.0, 30.821]], "sites_fractional": [["Si", 0.9719, 0.9883, 0.4443], ["Si", 0.2773, 0.2658, 0.4376], ["Si", 0.0355, 0.5258, 0.442], ["Si", 0.2383, 0.7389, 0.4397], ["Si", 0.5291, 0.0145, 0.4428], ["Si", 0.7191, 0.2395, 0.4423], ["Si", 0.4803, 0.4795, 0.4394], ["Si", 0.7589, 0.7862, 0.4357], ["Si", 0.1301, 0.3768, 0.3973], ["Si", 0.3807, 0.118, 0.3979], ["Si", 0.1224, 0.8826, 0.3996], ["Si", 0.3777, 0.628, 0.397], ["Si", 0.6223, 0.3769, 0.3951], ["Si", 0.8737, 0.1362, 0.4009], ["Si", 0.6241, 0.8863, 0.3916], ["Si", 0.8753, 0.6266, 0.3997], ["Si", 0.0007, 0.2527, 0.3547], ["Si", 0.2497, 0.0001, 0.3539], ["Si", 0.001, 0.7534, 0.3543], ["Si", 0.2524, 0.503, 0.3525], ["Si", 0.4995, 0.2473, 0.3524], ["Si", 0.7571, 0.0096, 0.3521], ["Si", 0.5007, 0.7508, 0.3524], ["Si", 0.7524, 0.5017, 0.3537], ["Si", 0.125, 0.125, 0.3089], ["Si", 0.375, 0.375, 0.3089], ["Si", 0.125, 0.625, 0.3089], ["Si", 0.375, 0.875, 0.3089], ["Si", 0.625, 0.125, 0.3089], ["Si", 0.875, 0.375, 0.3089], ["Si", 0.625, 0.625, 0.3089], ["Si", 0.875, 0.875, 0.3089], ["Si", 0.0, 0.0, 0.2647], ["Si", 0.25, 0.25, 0.2647], ["Si", 0.0, 0.5, 0.2647], ["Si", 0.25, 0.75, 0.2647], ["Si", 0.5, 0.0, 0.2647], ["Si", 0.75, 0.25, 0.2647], ["Si", 0.5, 0.5, 0.2647], ["Si", 0.75, 0.75, 0.2647], ["Si", 0.125, 0.375, 0.2206], ["Si", 0.375, 0.125, 0.2206], ["Si", 0.125, 0.875, 0.2206], ["Si", 0.375, 0.625, 0.2206], ["Si", 0.625, 0.375, 0.2206], ["Si", 0.875, 0.125, 0.2206], ["Si", 0.625, 0.875, 0.2206], ["Si", 0.875, 0.625, 0.2206], ["Si", 0.0, 0.25, 0.1765], ["Si", 0.25, 0.0, 0.1765], ["Si", 0.0, 0.75, 0.1765], ["Si", 0.25, 0.5, 0.1765], ["Si", 0.5, 0.25, 0.1765], ["Si", 0.75, 0.0, 0.1765], ["Si", 0.5, 0.75, 0.1765], ["Si", 0.75, 0.5, 0.1765], ["Si", 0.125, 0.125, 0.1324], ["Si", 0.375, 0.375, 0.1324], ["Si", 0.125, 0.625, 0.1324], ["Si", 0.375, 0.875, 0.1324], ["Si", 0.625, 0.125, 0.1324], ["Si", 0.875, 0.375, 0.1324], ["Si", 0.625, 0.625, 0.1324], ["Si", 0.875, 0.875, 0.1324], ["Si", 0.9999, 0.9999, 0.0884], ["Si", 0.2472, 0.2531, 0.0873], ["Si", 0.0023, 0.4949, 0.0895], ["Si", 0.2545, 0.7483, 0.0858], ["Si", 0.4953, 0.9999, 0.0906], ["Si", 0.7533, 0.2524, 0.086], ["Si", 0.5006, 0.4983, 0.0855], ["Si", 0.747, 0.7537, 0.09], ["Si", 0.1167, 0.3704, 0.0413], ["Si", 0.3725, 0.1209, 0.0461], ["Si", 0.1268, 0.8806, 0.0441], ["Si", 0.3693, 0.6141, 0.0382], ["Si", 0.6376, 0.3845, 0.0399], ["Si", 0.8825, 0.1243, 0.042], ["Si", 0.6109, 0.8709, 0.0468], ["Si", 0.8803, 0.6297, 0.0509], ["Si", 0.0215, 0.226, 0.9928], ["Si", 0.2295, 0.0186, 0.998], ["Si", 0.0138, 0.7357, 0.0055], ["Si", 0.2097, 0.5155, 0.9954], ["Si", 0.5207, 0.2299, 0.0072], ["Si", 0.7254, 0.0137, 0.0084], ["Si", 0.5217, 0.7185, 0.9984], ["Si", 0.7562, 0.5394, 0.9994], ["O", 0.7455, 0.929, 0.5388], ["Al", 0.226, 0.269, 0.5331], ["Al", 0.1854, 0.8853, 0.7257], ["Al", 0.7377, 0.0367, 0.5854], ["O", 0.583, 0.1633, 0.717], ["O", 0.1029, 0.9593, 0.7676], ["O", 0.1495, 0.0473, 0.8692], ["O", 0.3318, 0.8367, 0.7172], ["Al", 0.5375, 0.5883, 0.813], ["Al", 0.7475, 0.5347, 0.5983], ["O", 0.1379, 0.6304, 0.4503], ["O", 0.5133, 0.2862, 0.5555], ["O", 0.9447, 0.4223, 0.797], ["O", 0.8346, 0.6436, 0.5683], ["O", 0.1151, 0.6334, 0.9902], ["Al", 0.8337, 0.4062, 0.6746], ["O", 0.8505, 0.7899, 0.6867], ["O", 0.906, 0.0178, 0.5877], ["O", 0.2103, 0.7613, 0.8043], ["O", 0.263, 0.4289, 0.5321], ["O", 0.7078, 0.4825, 0.6976], ["O", 0.6306, 0.1273, 0.9926], ["O", 0.0732, 0.3061, 0.5495], ["O", 0.4668, 0.3851, 0.6762], ["Pr", 0.8362, 0.5885, 0.7508], ["O", 0.5082, 0.9448, 0.4884], ["Al", 0.7082, 0.4717, 0.8804], ["O", 0.5809, 0.5822, 0.8706], ["O", 0.6473, 0.6408, 0.9943], ["Al", 0.9965, 0.0307, 0.8545], ["O", 0.6028, 0.5607, 0.622], ["O", 0.5061, 0.7308, 0.7907], ["Al", 0.4126, 0.7914, 0.5938], ["O", 0.3942, 0.3336, 0.8806], ["Al", 0.5392, 0.9977, 0.6345], ["O", 0.8375, 0.0319, 0.7234], ["Al", 0.7482, 0.1735, 0.7174], ["O", 0.4341, 0.9271, 0.8747], ["O", 0.4816, 0.8507, 0.644], ["O", 0.942, 0.7801, 0.9609], ["O", 0.9593, 0.8927, 0.8263], ["O", 0.2988, 0.1545, 0.562], ["O", 0.1255, 0.4495, 0.8616], ["O", 0.7394, 0.3085, 0.489], ["O", 0.4512, 0.2429, 0.9604], ["O", 0.8226, 0.768, 0.891], ["Al", 0.4664, 0.6273, 0.9126], ["Al", 0.0062, 0.8024, 0.6786], ["O", 0.3501, 0.1842, 0.7315], ["O", 0.8687, 0.879, 0.4503], ["O", 0.9455, 0.1778, 0.8383], ["Al", 0.8167, 0.8132, 0.8346], ["O", 0.5589, 0.0314, 0.5789], ["O", 0.9749, 0.2656, 0.9453], ["O", 0.5205, 0.27, 0.7969], ["O", 0.9579, 0.4708, 0.7025], ["Al", 0.6694, 0.3417, 0.7968], ["Pr", 0.7862, 0.2024, 0.904], ["Al", 0.9914, 0.523, 0.8387], ["O", 0.854, 0.4344, 0.6199], ["O", 0.1021, 0.2951, 0.6572], ["O", 0.6035, 0.0991, 0.8877], ["O", 0.7296, 0.3366, 0.848], ["Al", 0.5558, 0.9983, 0.8473], ["Al", 0.4518, 0.2339, 0.6862], ["O", 0.996, 0.4914, 0.4925], ["Pr", 0.1781, 0.2519, 0.8894], ["Al", 0.3924, 0.3474, 0.8242], ["Al", 0.912, 0.9407, 0.5375], ["Al", 0.615, 0.8468, 0.7815], ["Al", 0.21, 0.256, 0.7575], ["O", 0.6869, 0.4533, 0.5529], ["O", 0.0568, 0.7391, 0.6297], ["O", 0.7518, 0.1949, 0.5749], ["Al", 0.449, 0.1573, 0.5805], ["O", 0.3097, 0.9039, 0.5803], ["O", 0.1923, 0.5555, 0.6716], ["O", 0.9097, 0.011, 0.9021], ["O", 0.2858, 0.9567, 0.9548], ["O", 0.7628, 0.7669, 0.7824], ["O", 0.8196, 0.2465, 0.6757], ["Al", 0.6087, 0.8511, 0.5203], ["O", 0.6899, 0.7485, 0.4814], ["O", 0.0914, 0.5766, 0.5758], ["O", 0.6119, 0.8701, 0.7211], ["O", 0.2109, 0.4594, 0.9462], ["O", 0.4606, 0.5088, 0.9488], ["O", 0.5187, 0.0079, 0.7908], ["Al", 0.0578, 0.7958, 0.7904], ["Al", 0.5607, 0.5145, 0.6752], ["Al", 0.1874, 0.5554, 0.9], ["O", 0.0142, 0.8184, 0.5416], ["O", 0.7788, 0.2519, 0.7668], ["O", 0.404, 0.4978, 0.8043], ["Al", 0.671, 0.2934, 0.5429], ["O", 0.8587, 0.5325, 0.8741], ["O", 0.2892, 0.7955, 0.4835], ["Al", 0.4842, 0.1421, 0.7636], ["O", 0.9762, 0.6613, 0.8076], ["O", 0.3802, 0.3707, 0.4505], ["O", 0.4926, 0.76, 0.9477], ["O", 0.1382, 0.1313, 0.9819], ["Al", 0.933, 0.2663, 0.7908], ["O", 0.7389, 0.9497, 0.9604], ["O", 0.4797, 0.6343, 0.702], ["O", 0.0621, 0.6562, 0.8973], ["O", 0.6245, 0.1275, 0.4535], ["O", 0.0731, 0.9568, 0.6873], ["O", 0.6989, 0.9925, 0.6455], ["O", 0.5263, 0.753, 0.555], ["Pr", 0.4943, 0.9917, 0.9422], ["Pr", 0.2218, 0.9576, 0.5229], ["Al", 0.8554, 0.8848, 0.9292], ["O", 0.0466, 0.195, 0.753], ["Al", 0.1022, 0.4619, 0.537], ["O", 0.4514, 0.1357, 0.6407], ["Al", 0.1104, 0.4245, 0.6894], ["O", 0.1975, 0.4046, 0.7382], ["O", 0.5438, 0.5257, 0.484], ["O", 0.8354, 0.544, 0.9553], ["Al", 0.4778, 0.7934, 0.6982], ["Pr", 0.241, 0.8472, 0.8726], ["O", 0.6522, 0.3743, 0.9223], ["O", 0.0821, 0.7509, 0.7285], ["Pr", 0.2917, 0.6076, 0.7479], ["O", 0.6576, 0.5007, 0.7894], ["Al", 0.4893, 0.3674, 0.9261], ["Al", 0.183, 0.627, 0.6223], ["Pr", 0.7692, 0.5473, 0.4955], ["Al", 0.752, 0.9119, 0.6932], ["Pr", 0.9647, 0.2258, 0.6099], ["Al", 0.9833, 0.7014, 0.5779], ["O", 0.9951, 0.0237, 0.4954], ["O", 0.2249, 0.2006, 0.4812], ["O", 0.6797, 0.9037, 0.8349], ["O", 0.3307, 0.6535, 0.6019], ["Al", 0.9085, 0.6412, 0.916], ["O", 0.3191, 0.6466, 0.8903], ["Al", 0.0054, 0.0458, 0.7318], ["Pr", 0.4586, 0.5168, 0.5578], ["O", 0.2624, 0.2577, 0.8113]]}, "structure_after_r2scan": {"lattice_angstrom": [[10.88, 0.0, 0.0], [0.0, 10.88, 0.0], [0.0, 0.0, 30.821]], "sites_fractional": [["Si", 0.9709, 0.9845, 0.4443], ["Si", 0.2762, 0.2637, 0.4379], ["Si", 0.0363, 0.5254, 0.4424], ["Si", 0.2358, 0.7399, 0.4394], ["Si", 0.5306, 0.0108, 0.4426], ["Si", 0.7169, 0.2372, 0.442], ["Si", 0.4791, 0.4763, 0.4398], ["Si", 0.7603, 0.7812, 0.4359], ["Si", 0.1299, 0.3761, 0.3977], ["Si", 0.3799, 0.115, 0.3987], ["Si", 0.1203, 0.8812, 0.3991], ["Si", 0.3768, 0.6272, 0.3981], ["Si", 0.6205, 0.3747, 0.3949], ["Si", 0.8735, 0.1346, 0.4015], ["Si", 0.6255, 0.8826, 0.3917], ["Si", 0.8752, 0.6229, 0.3999], ["Si", 0.0003, 0.2521, 0.3546], ["Si", 0.249, 0.9992, 0.3537], ["Si", 0.9995, 0.7518, 0.354], ["Si", 0.2525, 0.5028, 0.3528], ["Si", 0.4975, 0.2448, 0.3523], ["Si", 0.7566, 0.0085, 0.3522], ["Si", 0.4995, 0.749, 0.3525], ["Si", 0.751, 0.4998, 0.3535], ["Si", 0.125, 0.125, 0.3089], ["Si", 0.375, 0.375, 0.3089], ["Si", 0.125, 0.625, 0.3089], ["Si", 0.375, 0.875, 0.3089], ["Si", 0.625, 0.125, 0.3089], ["Si", 0.875, 0.375, 0.3089], ["Si", 0.625, 0.625, 0.3089], ["Si", 0.875, 0.875, 0.3089], ["Si", 0.0, 0.0, 0.2647], ["Si", 0.25, 0.25, 0.2647], ["Si", 0.0, 0.5, 0.2647], ["Si", 0.25, 0.75, 0.2647], ["Si", 0.5, 0.0, 0.2647], ["Si", 0.75, 0.25, 0.2647], ["Si", 0.5, 0.5, 0.2647], ["Si", 0.75, 0.75, 0.2647], ["Si", 0.125, 0.375, 0.2206], ["Si", 0.375, 0.125, 0.2206], ["Si", 0.125, 0.875, 0.2206], ["Si", 0.375, 0.625, 0.2206], ["Si", 0.625, 0.375, 0.2206], ["Si", 0.875, 0.125, 0.2206], ["Si", 0.625, 0.875, 0.2206], ["Si", 0.875, 0.625, 0.2206], ["Si", 0.0, 0.25, 0.1765], ["Si", 0.25, 0.0, 0.1765], ["Si", 0.0, 0.75, 0.1765], ["Si", 0.25, 0.5, 0.1765], ["Si", 0.5, 0.25, 0.1765], ["Si", 0.75, 0.0, 0.1765], ["Si", 0.5, 0.75, 0.1765], ["Si", 0.75, 0.5, 0.1765], ["Si", 0.125, 0.125, 0.1324], ["Si", 0.375, 0.375, 0.1324], ["Si", 0.125, 0.625, 0.1324], ["Si", 0.375, 0.875, 0.1324], ["Si", 0.625, 0.125, 0.1324], ["Si", 0.875, 0.375, 0.1324], ["Si", 0.625, 0.625, 0.1324], ["Si", 0.875, 0.875, 0.1324], ["Si", 0.0013, 0.9992, 0.0881], ["Si", 0.2472, 0.2531, 0.0875], ["Si", 0.0025, 0.4954, 0.0894], ["Si", 0.254, 0.7481, 0.0857], ["Si", 0.4956, 0.9993, 0.0907], ["Si", 0.7537, 0.2513, 0.086], ["Si", 0.5007, 0.4981, 0.0854], ["Si", 0.7475, 0.7531, 0.0901], ["Si", 0.1165, 0.3699, 0.0411], ["Si", 0.3729, 0.1214, 0.0466], ["Si", 0.1283, 0.8811, 0.0431], ["Si", 0.3687, 0.614, 0.038], ["Si", 0.6373, 0.3827, 0.0396], ["Si", 0.8834, 0.1235, 0.0416], ["Si", 0.6111, 0.8698, 0.047], ["Si", 0.8817, 0.6313, 0.0507], ["Si", 0.0239, 0.2248, 0.9924], ["Si", 0.2344, 0.0198, 0.9977], ["Si", 0.0146, 0.7363, 0.0043], ["Si", 0.2088, 0.5149, 0.9952], ["Si", 0.5215, 0.2268, 0.0069], ["Si", 0.727, 0.0104, 0.0086], ["Si", 0.5225, 0.7177, 0.9988], ["Si", 0.7562, 0.5386, 0.0004], ["O", 0.7444, 0.921, 0.5397], ["Al", 0.2255, 0.263, 0.5335], ["Al", 0.1833, 0.8809, 0.7234], ["Al", 0.7355, 0.0321, 0.5853], ["O", 0.5843, 0.1613, 0.7174], ["O", 0.1074, 0.9577, 0.7659], ["O", 0.1492, 0.0427, 0.8691], ["O", 0.3277, 0.8258, 0.7157], ["Al", 0.5333, 0.5866, 0.8122], ["Al", 0.745, 0.5296, 0.5983], ["O", 0.1369, 0.6311, 0.4527], ["O", 0.5095, 0.2801, 0.5559], ["O", 0.9455, 0.4305, 0.7981], ["O", 0.8334, 0.6371, 0.5678], ["O", 0.1166, 0.6348, 0.9886], ["Al", 0.8332, 0.4028, 0.6747], ["O", 0.8462, 0.7839, 0.6852], ["O", 0.9054, 0.0177, 0.587], ["O", 0.2045, 0.7529, 0.8042], ["O", 0.2628, 0.423, 0.5332], ["O", 0.7069, 0.4787, 0.6979], ["O", 0.6309, 0.1233, 0.9928], ["O", 0.0725, 0.3007, 0.5503], ["O", 0.4683, 0.3769, 0.6745], ["Pr", 0.834, 0.5816, 0.7517], ["O", 0.5121, 0.9392, 0.488], ["Al", 0.7016, 0.4687, 0.8792], ["O", 0.5734, 0.5787, 0.8703], ["O", 0.6477, 0.6395, 0.9936], ["Al", 0.9957, 0.0325, 0.8543], ["O", 0.6005, 0.5546, 0.622], ["O", 0.5048, 0.729, 0.79], ["Al", 0.4116, 0.7814, 0.5936], ["O", 0.3904, 0.3315, 0.8805], ["Al", 0.5378, 0.9884, 0.6343], ["O", 0.8363, 0.0282, 0.7232], ["Al", 0.7494, 0.1712, 0.7178], ["O", 0.4423, 0.9248, 0.8736], ["O", 0.4835, 0.8396, 0.6432], ["O", 0.943, 0.7788, 0.9593], ["O", 0.9573, 0.9003, 0.8236], ["O", 0.2964, 0.1453, 0.5615], ["O", 0.1253, 0.4468, 0.8607], ["O", 0.7373, 0.307, 0.4889], ["O", 0.4533, 0.2376, 0.9597], ["O", 0.8238, 0.7679, 0.8894], ["Al", 0.4622, 0.626, 0.9131], ["Al", 0.0016, 0.7968, 0.6782], ["O", 0.3503, 0.1794, 0.7316], ["O", 0.8682, 0.8751, 0.4518], ["O", 0.9519, 0.1854, 0.84], ["Al", 0.8246, 0.8019, 0.8309], ["O", 0.5576, 0.0249, 0.5789], ["O", 0.9789, 0.2632, 0.9443], ["O", 0.5187, 0.2685, 0.7968], ["O", 0.9569, 0.4681, 0.7026], ["Al", 0.6677, 0.3393, 0.7963], ["Pr", 0.7906, 0.2055, 0.9032], ["Al", 0.9894, 0.5315, 0.8419], ["O", 0.8523, 0.4293, 0.6198], ["O", 0.0976, 0.2903, 0.6576], ["O", 0.6145, 0.0923, 0.8875], ["O", 0.7279, 0.334, 0.8473], ["Al", 0.5666, 0.993, 0.8467], ["Al", 0.4524, 0.2266, 0.6858], ["O", 0.9949, 0.4871, 0.4926], ["Pr", 0.1745, 0.2515, 0.8883], ["Al", 0.3895, 0.3453, 0.8238], ["Al", 0.91, 0.9364, 0.5374], ["Al", 0.6158, 0.8434, 0.7803], ["Al", 0.2098, 0.2514, 0.7572], ["O", 0.6838, 0.4475, 0.5535], ["O", 0.0552, 0.732, 0.6299], ["O", 0.7481, 0.1907, 0.5746], ["Al", 0.4465, 0.1491, 0.5807], ["O", 0.3071, 0.8937, 0.583], ["O", 0.1912, 0.5509, 0.6721], ["O", 0.9079, 0.0135, 0.9015], ["O", 0.293, 0.9598, 0.9545], ["O", 0.7634, 0.7673, 0.7775], ["O", 0.8204, 0.2428, 0.6756], ["Al", 0.608, 0.8429, 0.52], ["O", 0.6909, 0.7415, 0.4813], ["O", 0.0898, 0.5712, 0.5758], ["O", 0.6067, 0.8683, 0.7199], ["O", 0.2081, 0.4569, 0.946], ["O", 0.4572, 0.5061, 0.9487], ["O", 0.524, 0.0057, 0.7907], ["Al", 0.0555, 0.7978, 0.7897], ["Al", 0.5592, 0.508, 0.6751], ["Al", 0.1849, 0.5526, 0.8997], ["O", 0.0137, 0.8155, 0.5428], ["O", 0.7817, 0.2533, 0.7667], ["O", 0.4003, 0.4956, 0.8035], ["Al", 0.667, 0.2888, 0.5425], ["O", 0.8502, 0.5309, 0.8746], ["O", 0.2858, 0.803, 0.4824], ["Al", 0.485, 0.1389, 0.7637], ["O", 0.959, 0.6734, 0.8108], ["O", 0.3794, 0.3675, 0.4516], ["O", 0.493, 0.7591, 0.9481], ["O", 0.1417, 0.1318, 0.9816], ["Al", 0.9354, 0.2727, 0.7916], ["O", 0.7397, 0.9451, 0.9606], ["O", 0.477, 0.6263, 0.7024], ["O", 0.0522, 0.6431, 0.8939], ["O", 0.6227, 0.1259, 0.4545], ["O", 0.0681, 0.9512, 0.6866], ["O", 0.6983, 0.9864, 0.6448], ["O", 0.5244, 0.7441, 0.5541], ["Pr", 0.5024, 0.9882, 0.9416], ["Pr", 0.2126, 0.9515, 0.526], ["Al", 0.8545, 0.8847, 0.9274], ["O", 0.0448, 0.1931, 0.7537], ["Al", 0.1018, 0.4561, 0.5371], ["O", 0.4493, 0.126, 0.6408], ["Al", 0.1087, 0.4196, 0.6895], ["O", 0.1966, 0.4004, 0.7382], ["O", 0.543, 0.5207, 0.4847], ["O", 0.8367, 0.5417, 0.9566], ["Al", 0.476, 0.7857, 0.6975], ["Pr", 0.2515, 0.8507, 0.8689], ["O", 0.6499, 0.3725, 0.9218], ["O", 0.0777, 0.7472, 0.7287], ["Pr", 0.2892, 0.6038, 0.7466], ["O", 0.6559, 0.4992, 0.7899], ["Al", 0.4872, 0.3645, 0.9259], ["Al", 0.1824, 0.6206, 0.6222], ["Pr", 0.7688, 0.5419, 0.4964], ["Al", 0.7498, 0.9069, 0.6931], ["Pr", 0.9577, 0.2244, 0.6092], ["Al", 0.9819, 0.6957, 0.5781], ["O", 0.9958, 0.0189, 0.4956], ["O", 0.222, 0.1982, 0.4812], ["O", 0.6843, 0.8937, 0.8332], ["O", 0.3307, 0.6425, 0.6016], ["Al", 0.9015, 0.6398, 0.9162], ["O", 0.3134, 0.6493, 0.8923], ["Al", 0.0044, 0.0438, 0.7313], ["Pr", 0.4595, 0.5097, 0.5577], ["O", 0.2606, 0.2538, 0.8112]]}, "definitions": "The barrier for holes is the channel's valence edge less the insulator's, and that for electrons is the insulator's conduction edge less the channel's. By our own rule, the glass's valence edge passes over one filled level for every 20 anions, which in oxides usually puts it 0.2 to 0.7 eV under the highest, and with nitrogen can put it further. Its conduction edge passes over up to as many empty levels that are spread over fewer than ten atoms.", "run_times": ["r²SCAN and HSE06 on the channel's crystal in our DFT code (8 atoms): 26 s on 16 vCPUs (Intel Xeon).", "melt, quench and vibrations of the glass with PET-MAD, 6 runs (115 atoms): 1,001 to 2,831 s each on 4 vCPUs (AMD EPYC, Intel Xeon).", "r²SCAN relaxation of the glass in our DFT code, 6 runs (115 atoms): 110 to 371 s each on 16 vCPUs (AMD EPYC, Intel Xeon).", "levels of the glass in our DFT code, once with HSE06 and twice with dielectric-dependent PBE0, 6 runs (115 atoms): 184 to 453 s each on 16 vCPUs (AMD EPYC, Intel Xeon).", "melt and quench of the insulator on the channel with PET-MAD, 10 runs (229 atoms): 848 to 2,642 s each on 16 vCPUs (AMD EPYC).", "r²SCAN relaxation of the stack in our DFT code, 10 runs (229 atoms): 116 to 246 s each on 16 vCPUs (AMD EPYC, Intel Xeon)."]}